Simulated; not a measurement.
{"formula": "CuAg14Au", "space_group": "Amm2", "property": "relaxed structure and formation energy", "method": {"name": "r²SCAN", "program": "dft", "known_error": "On alloys and other crystals with few anions or none in our tests, it missed measured formation enthalpies by 0.05 eV per atom and volumes by 1.5% on average. Its competing phases and elements may have used any of our builds. Put on one zero, their energies agreed within 0.13 meV per atom in nine of ten, but about one magnetic run in fifty ended in another state."}, "notes": ["A learned potential took the relaxation's first steps, and DFT finished it. No distortion of lower symmetry was looked for, except any that an order of spins or orbitals brings, so the crystal may be unstable against one.", "The values with spin–orbit coupling rest on a further run, with no atom moved. All the others leave it out.", "The hull is built from a list of measured and predicted phases of these elements, in the same method. Most of those were relaxed by a learned potential and then loosely by DFT, which in a few left the potential's cell as it was.", "In our tests the cohesive energies of 22 transition metals missed by 0.4 eV per atom on average, and a compound carries its elements' errors in proportion.", "The states at the Fermi level are averaged over about 0.1 eV.", "A label such as Ag1 counts that element's sites, in the structure's order.", "The formation energy is relative to fcc Cu, fcc Ag and fcc Au.", "Our list of phases has no other structure of this formula, so none was compared."], "values": {"formation_energy_eV_per_atom": 0.012, "energy_above_hull_meV_per_atom": 28, "cohesive_energy_eV_per_atom": 2.96, "band_gap_eV": 0.0, "states_at_fermi_level_per_eV_per_atom": 0.23, "unenhanced_sommerfeld_coefficient_mJ_per_K2_per_mol_of_atoms": 0.54, "density_g_per_cm3": 10.83, "volume_Å3_per_atom": 16.97, "magnetic_order": "none", "formation_energy_with_spin_orbit_eV_per_atom": 0.011, "band_gap_with_spin_orbit_eV": 0.0, "states_at_fermi_level_with_spin_orbit_per_eV_per_atom": 0.23, "dimensions_of_bonding": 3, "is_polar": true, "nearest_neighbours_Å": {"Ag–Ag": 2.84, "Cu–Ag": 2.85, "Ag–Au": 2.86}, "neighbours": {"Cu": "10 Ag (6 at 2.85, 2 at 2.87 and 2 at 2.89 Å) and 2 Au at 2.87 Å [anticuboctahedron]", "Ag1, Ag2 and Ag6": "12 Ag at 2.86 to 2.94 Å [anticuboctahedron]", "Ag3": "1 Cu at 2.85 Å and 11 Ag at 2.85 to 2.92 Å [cuboctahedron]", "Ag4": "11 Ag at 2.87 to 2.90 Å and 1 Au at 2.90 Å [cuboctahedron]", "Ag5": "8 Ag at 2.86 to 2.90 Å, 2 Au at 2.87 and 2.89 Å and 2 Cu at 2.87 and 2.89 Å [anticuboctahedron]", "Ag7": "10 Ag at 2.84 to 2.94 Å, 1 Cu at 2.85 Å and 1 Au at 2.86 Å [cuboctahedron]", "Au": "10 Ag at 2.86 to 2.90 Å and 2 Cu at 2.87 Å [anticuboctahedron]"}, "lowest_mixture_of_other_formulas": [{"formula": "Ag8Au", "space_group": "I4/mmm", "share_of_atoms": 0.562, "formation_energy_eV_per_atom": -0.03, "structure_is_from": "Alexandria"}, {"formula": "Ag", "share_of_atoms": 0.375}, {"formula": "Cu", "share_of_atoms": 0.062}], "energy_above_that_mixture_meV_per_atom": 28}, "structure": {"cell": {"a": 9.454, "b": 5.749, "c": 9.991}, "sites": [["Cu", "2a", 0, 0, 0], ["Ag", "2b", 0.5, 0, 0.168], ["Ag", "2b", 0.5, 0, 0.6686], ["Ag", "4c", 0.2468, 0, 0.8362], ["Ag", "4c", 0.2516, 0, 0.3344], ["Ag", "4d", 0, 0.2496, 0.2516], ["Ag", "4e", 0.5, 0.2492, 0.9192], ["Ag", "8f", 0.2454, 0.2471, 0.0839], ["Au", "2a", 0, 0, 0.5002]], "relaxed_in": "r²SCAN", "before_relaxation": {"source": "a calculated one from the Alexandria database", "space_group": "Amm2", "cell": {"a": 9.499, "b": 5.861, "c": 10.196}, "sites": [["Cu", "2a", 0, 0, 0], ["Ag", "2b", 0.5, 0, 0.1664], ["Ag", "2b", 0.5, 0, 0.667], ["Ag", "4c", 0.2466, 0, 0.8353], ["Ag", "4c", 0.2512, 0, 0.3333], ["Ag", "4d", 0, 0.2497, 0.2512], ["Ag", "4e", 0.5, 0.2492, 0.9178], ["Ag", "8f", 0.2451, 0.2468, 0.0829], ["Au", "2a", 0, 0, 0.4996]]}}, "notes_on_the_results": {"notes": ["No lower state came from starting with parallel spins."]}, "run_times": {"relaxation_and_ground_state": ["The learned potential PET-MAD, first guess at the structure, which DFT may not use (16 atoms): 10 s on 4 vCPUs (Intel Xeon).", "r²SCAN single point, 2 runs (16 atoms): 32 s (32 k-points, spin-polarised) and 46 s (120 k-points, light settings) on 4 vCPUs (Intel Xeon).", "r²SCAN single point, 3 runs (16 atoms): from 27 s (120 k-points, spin-polarised, light settings) to 46 s (864 k-points) on 16 vCPUs (Intel Xeon), summing to 1.8 min.", "r²SCAN relaxation, 2 runs (16 atoms): 56 s (180 k-points, 5 steps) and 97 s (864 k-points, 4 steps) on 16 vCPUs (Intel Xeon).", "r²SCAN single point with band energies (16 atoms, 180 k-points, bands at 148 k-points): 68 s on 16 vCPUs (Intel Xeon).", "r²SCAN single point with density of states (16 atoms, 75 k-points, 600-point k-mesh for the density of states): 40 s on 16 vCPUs (Intel Xeon).", "r²SCAN+SOC single point with density of states (16 atoms, 75 k-points, 600-point k-mesh for the density of states): 2.1 min on 16 vCPUs (Intel Xeon).", "Together these used 2.3 vCPU-hours."]}}